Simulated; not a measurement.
{"formula": "Zr3InN", "space_group": "Cmcm", "property": "electric field gradients and quadrupole couplings", "method": {"name": "r²SCAN", "program": "dft", "known_error": "In our tests on 74 crystals, 83 quadrupole couplings of various elements lay typically 10% from the measured ones, and within 25% four times in five, though small ones can be far off."}, "notes": ["The gradients are for atoms at rest. Vzz is the tensor's principal value of largest size. A coupling is the size of eQVzz/h, for the isotope's tabulated quadrupole moment Q (Stone, IAEA, INDC(NDS)-0833, 2021). A site's number counts its element's sites in the structure's order.", "Spin–orbit coupling is left out, which can move the gradients at and beside In. In our tests it moved some heavy elements' by next to nothing, and Bi's in Bi₂Se₃ by over half."], "caution": "Some of these results are doubtful; see the notes after them.", "values": {"sites": {"Zr1": {"Vzz_1e21_V_per_m2": 12.9, "asymmetry": 0.41, "isotope": "91Zr", "quadrupole_coupling_size_MHz": 54.8, "highest_NQR_line_MHz": 15.9}, "Zr2": {"Vzz_1e21_V_per_m2": 6.36, "asymmetry": 0.43, "isotope": "91Zr", "quadrupole_coupling_size_MHz": 27.1, "highest_NQR_line_MHz": 7.86}, "In": {"Vzz_1e21_V_per_m2": 16.7, "asymmetry": 0.44, "Vzz_axis": "along a (towards a neighbouring In)", "isotope": "115In", "quadrupole_coupling_size_MHz": 311, "highest_NQR_line_MHz": 51.0}, "N": {"Vzz_1e21_V_per_m2": 0.61, "asymmetry": 0.63, "isotope": "14N", "quadrupole_coupling_size_MHz": 0.302, "highest_NQR_line_MHz": 0.274}}}, "structure": {"cell": {"a": 3.383, "b": 11.928, "c": 9.188}, "sites": [["Zr", "4c", 0, 0.0367, 0.25], ["Zr", "8f", 0, 0.379, 0.0372], ["In", "4c", 0, 0.7475, 0.25], ["N", "4a", 0, 0, 0]], "relaxed_in": "r²SCAN", "starting_structure": "a calculated one, made by putting other elements into a structure from the Materials Project or the Crystallography Open Database and relaxing it with the learned potential PET-OMat"}, "ground_state": {"method": "r²SCAN", "program": "dft", "energy_above_hull_meV_per_atom": 0, "magnetic_order": "none"}, "notes_on_the_results": {"notes": ["By Löwdin's projections, In's p orbital along the axis of Vzz holds 0.73 electrons, and the two across it 0.98 each on average. These counts move charge from anions to cations, so they compare only between sites with like neighbours, and to about 0.03 electron. In our tests such counts followed large changes of a gradient, but not always those of about 10%.", "At Zr1, Zr2 and N, a coarser mesh of k-points may change the gradient by up to a quarter, or by 0.04 × 10²¹ V/m² where it is small.", "The remaining notes are on the crystal's structure and ground state.", "Learned potentials relaxed some other structures of this formula and put them higher, and DFT didn't calculate them, so one may still be lower."]}, "run_times": {"this_property": ["r²SCAN single point with electric field gradients, 2 runs (10 atoms): 10 s (1,080 k-points) and 17 s (2,240 k-points) on 16 vCPUs (AMD EPYC).", "r²SCAN single point (10 atoms, 576 k-points): 33 s on 4 vCPUs (AMD EPYC).", "Together these used 9.4 vCPU-minutes."]}}